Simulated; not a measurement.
{"material": "amorphous SiO₂/largely crystalline HfO₂ with an oxide layer of Zr", "family": "dipole layers between amorphous silica and largely crystalline hafnia", "design": {"dopant": "Zr", "codopant": null, "share": 50}, "added_cations_1e14_per_cm2": {"Zr": 7.26}, "method": "Learned potentials made this structure. NEP89 quenched the two films, and PET-MAD relaxed them, and then, with every mass set to 25 u, melted the middle of the stack at 5000 K, held it at 3200 K for 4.5 ps, cooled it to 1400 K in 9 ps and then to 100 K, and relaxed it. r²SCAN at 500 eV (PAW, Γ point, dipole correction) then relaxed it for up to 12 steps, towards 0.12 eV/Å. Atoms tagged 0 stayed where the potentials put them, and those tagged 2 moved as one body. The undoped stacks' and crystalline oxides' values were calculated beforehand in the DFT code, with the same PAW files. A threshold shift is the vacuum step of a blank, which is the same stack with a layer of HfO₂, less this stack's.", "check_against_measurements": "This method missed its check: for six elements, differences between mean shifts were 0.32 V off, where 0.25 was allowed and predicting no change gives 0.44. That supports a large change's direction, and not its size. The other quantities are unchecked. No measured shift was compared for Zr.", "limits": "There is no silicon channel, gate metal or fixed charge, and the layer was put at the interface by hand. The potentials have no explicit long-range electrostatics. PET-MAD's energies favour large dipoles more than r²SCAN's do, so it probably exaggerates differences between layers. The slab's free faces can set its gap. The melt's height is fixed by an assumed volume for each oxide, which the added thickness mostly repeats.", "note": "This is one small glass. Its step scatters from glass to glass by 0.6 to 1.2 V, depending on the layer, so only the mean of many is a prediction. A state's shares are as the DFT code divides it among the atoms, and another division would give other shares.", "zero_of_the_shifts": "The blank only adds HfO₂ to HfO₂, which should shift nothing, yet its vacuum step lies 0.26 ± 0.05 V from that of the stack with no layer, for an unknown cause. So the zero of these shifts is unsure by about that much, and those from the blank were mostly more negative than the measured ones. This layer's mean shift is negative from the blank and positive from the stack with no layer, so the calculation doesn't show which way it moves a threshold.", "threshold_shift_of_all_cells_V": {"mean": -0.075, "standard_error": 0.065, "cells": 125, "mean_from_the_stack_with_no_layer": 0.199}, "r2SCAN": {"vacuum_step_hafnia_less_silica_eV": -1.005, "slab_gap_eV": 4.118, "highest_filled_state_shares": {"O": 0.95, "Si": 0.0, "Hf": 0.05, "Zr": 0.0}, "lowest_empty_state_shares": {"O": 0.35, "Si": 0.01, "Hf": 0.15, "Zr": 0.49}, "threshold_shift_V": -0.836, "largest_force_left_eV_per_angstrom": 0.097, "dopants": {"Zr": {"effective_coordination_number": 5.36, "oxygen_bond_angstrom": 2.09, "share_of_its_oxygens_on_Si": 0.3, "share_of_its_oxygens_on_Hf": 0.63}}, "Si_O_Si_bridges": 43, "oxygens_on_one_Si": 10, "O_O_bonds": 0}, "structure_from_the_learned_potentials": {"cell_angstrom": [10.5, 10.5, 29.0], "elements": "O Si O Si O O Si Si O Si O Si O O O O Si O O O O Si Si O O O Si O O O O O Si O O O O Si O O O O Si O O Si Si Si O O O Si O O Si O O O O O O Si Si O O O O O Si Si Si Si O Hf O O Hf O O O Hf Hf O O O Hf O Hf O Hf O O Hf O O O O Hf O O O O O Hf Hf O O Hf Hf O O Hf Hf O Hf O O Hf O O O O O O O O Hf O Hf O Hf O O O O O O Hf O O O Hf Hf Hf O O O O Zr O Zr O O Zr Zr O O Zr O Zr O Zr O O O O Zr O", "tags": "001110000111110001010111100110010101011101101011111100110110000000000011112222222112121111212222121111112121222222222121111222211122121211112111111111111111111111111111", "positions_angstrom": [[10.264, 2.8, 5.304], [2.263, 7.018, 6.849], [2.194, 3.711, 12.355], [8.814, 2.716, 11.216], [2.348, 5.772, 10.698], [3.798, 2.827, 8.094], [10.419, 5.594, 7.344], [8.931, 3.667, 5.813], [3.517, 6.931, 5.846], [3.492, 6.128, 14.382], [3.594, 10.254, 9.662], [4.052, 2.679, 9.716], [7.786, 3.924, 10.919], [5.728, 9.723, 10.89], [2.628, 7.058, 8.429], [5.298, 7.05, 7.67], [6.586, 6.3, 8.262], [8.849, 0.827, 14.723], [7.691, 7.498, 8.327], [8.807, 6.446, 10.455], [1.378, 5.684, 6.666], [7.779, 1.553, 13.725], [4.527, 9.043, 11.802], [9.207, 2.227, 9.718], [1.026, 0.098, 10.798], [4.754, 1.205, 6.152], [3.985, 2.627, 6.489], [5.35, 1.692, 9.868], [8.239, 3.119, 14.009], [5.816, 10.239, 8.123], [1.142, 0.468, 5.935], [9.019, 4.947, 15.67], [9.658, 3.0, 8.375], [3.897, 7.827, 10.894], [2.437, 2.69, 5.941], [2.324, 7.269, 14.507], [10.167, 6.987, 8.121], [7.53, 5.52, 10.943], [4.228, 4.019, 10.63], [5.121, 8.657, 13.261], [7.506, 3.908, 5.027], [1.333, 8.133, 10.35], [5.211, 0.086, 9.605], [3.308, 9.922, 7.245], [7.149, 5.805, 12.481], [5.055, 7.336, 6.082], [0.544, 9.421, 9.778], [9.047, 7.473, 9.209], [6.396, 5.796, 9.795], [2.795, 1.966, 10.485], [9.488, 8.955, 9.727], [3.176, 4.766, 11.647], [1.452, 8.335, 6.341], [1.031, 9.946, 8.341], [2.62, 7.221, 10.049], [3.296, 10.149, 12.143], [5.306, 8.948, 5.859], [10.133, 3.349, 11.895], [3.857, 5.597, 12.89], [5.923, 6.235, 5.217], [10.247, 4.506, 8.527], [1.723, 9.815, 6.919], [6.281, 4.722, 5.788], [6.855, 5.044, 7.277], [4.933, 3.802, 5.86], [8.547, 2.899, 7.196], [9.44, 5.187, 6.123], [0.447, 2.175, 7.789], [0.943, 2.064, 6.22], [4.836, 10.209, 6.817], [0.734, 3.681, 13.043], [2.62, 0.4, 10.818], [9.689, 2.783, 18.816], [8.344, 6.859, 16.873], [0.637, 6.449, 23.91], [0.632, 8.891, 23.971], [9.386, 2.503, 23.548], [2.383, 6.498, 21.951], [4.132, 6.448, 23.908], [2.384, 1.25, 21.967], [2.383, 7.744, 23.54], [0.61, 4.164, 18.523], [7.264, 6.804, 15.136], [9.383, 9.223, 22.158], [1.57, 5.854, 17.83], [5.886, 2.503, 23.549], [4.236, 0.071, 20.244], [5.863, 1.592, 19.865], [5.661, 8.219, 19.306], [2.466, 6.527, 19.544], [5.88, 6.502, 21.95], [4.252, 2.658, 20.244], [0.636, 5.085, 22.433], [2.384, 3.968, 22.152], [7.635, 8.891, 23.973], [0.634, 3.647, 23.967], [7.599, 2.568, 19.972], [9.384, 7.746, 23.541], [7.534, 0.09, 20.335], [0.718, 0.346, 20.256], [8.357, 7.706, 18.697], [4.174, 6.165, 18.152], [2.862, 8.415, 19.031], [7.789, 3.878, 18.466], [4.134, 10.337, 22.449], [9.659, 10.188, 18.263], [9.387, 6.498, 21.954], [9.416, 6.619, 19.868], [7.635, 10.339, 22.451], [5.886, 3.973, 22.154], [7.635, 1.205, 23.926], [2.384, 2.5, 23.549], [0.634, 10.337, 22.45], [9.388, 3.969, 22.15], [7.637, 5.085, 22.43], [0.637, 1.204, 23.926], [4.132, 8.889, 23.969], [9.187, 1.03, 19.785], [4.135, 1.203, 23.925], [6.352, 1.254, 14.442], [4.077, 5.549, 20.404], [0.189, 1.21, 16.465], [10.119, 7.364, 16.114], [5.885, 9.227, 22.162], [7.638, 3.648, 23.964], [5.885, 1.254, 21.967], [5.883, 7.745, 23.54], [0.499, 5.125, 13.782], [4.497, 9.468, 18.378], [2.63, 0.407, 18.177], [4.134, 5.084, 22.432], [2.383, 9.223, 22.158], [7.604, 5.363, 20.227], [9.385, 1.25, 21.968], [0.706, 5.235, 20.27], [7.632, 6.45, 23.904], [0.621, 2.551, 14.177], [2.729, 1.523, 19.955], [2.052, 2.843, 18.609], [2.912, 5.023, 15.441], [4.133, 3.646, 23.965], [9.642, 2.723, 15.58], [1.034, 9.46, 18.706], [5.778, 6.327, 19.583], [0.722, 3.773, 16.486], [3.998, 2.824, 16.511], [5.828, 3.355, 18.152], [7.898, 2.542, 16.826], [5.958, 8.374, 15.087], [5.649, 0.689, 17.975], [5.92, 2.03, 16.37], [4.838, 6.55, 15.184], [7.778, 8.966, 16.107], [2.095, 9.325, 14.922], [9.69, 9.835, 16.002], [8.09, 1.513, 12.11], [0.554, 7.795, 19.737], [2.159, 1.853, 16.574], [6.696, 5.67, 17.702], [0.787, 5.762, 15.656], [0.311, 9.554, 14.341], [7.41, 4.992, 14.31], [6.01, 4.04, 15.373], [4.653, 9.031, 16.394], [2.883, 0.603, 15.273], [1.222, 9.212, 16.716], [4.685, 4.839, 16.777], [9.35, 5.356, 18.223]]}, "structure_after_r2SCAN": {"cell_angstrom": [10.5, 10.5, 29.0], "elements": "O Si O Si O O Si Si O Si O Si O O O O Si O O O O Si Si O O O Si O O O O O Si O O O O Si O O O O Si O O Si Si Si O O O Si O O Si O O O O O O Si Si O O O O O Si Si Si Si O Hf O O Hf O O O Hf Hf O O O Hf O Hf O Hf O O Hf O O O O Hf O O O O O Hf Hf O O Hf Hf O O Hf Hf O Hf O O Hf O O O O O O O O Hf O Hf O Hf O O O O O O Hf O O O Hf Hf Hf O O O O Zr O Zr O O Zr Zr O O Zr O Zr O Zr O O O O Zr O", "tags": "001110000111110001010111100110010101011101101011111100110110000000000011112222222112121111212222121111112121222222222121111222211122121211112111111111111111111111111111", "positions_angstrom": [[10.264, 2.8, 5.304], [2.263, 7.018, 6.849], [2.338, 3.784, 12.336], [8.894, 2.776, 11.168], [2.35, 5.811, 10.679], [3.798, 2.827, 8.094], [10.419, 5.594, 7.344], [8.931, 3.667, 5.813], [3.517, 6.931, 5.846], [3.591, 6.341, 14.199], [3.591, 10.336, 9.641], [4.077, 2.725, 9.703], [7.853, 3.979, 10.927], [5.73, 9.782, 10.845], [2.628, 7.058, 8.429], [5.298, 7.05, 7.67], [6.586, 6.3, 8.262], [8.941, 0.998, 14.597], [7.691, 7.498, 8.327], [8.837, 6.463, 10.42], [1.378, 5.684, 6.666], [7.856, 1.68, 13.608], [4.51, 9.098, 11.709], [9.19, 2.213, 9.682], [1.008, 0.168, 10.756], [4.754, 1.205, 6.152], [3.985, 2.627, 6.489], [5.377, 1.744, 9.849], [8.309, 3.254, 13.844], [5.816, 10.239, 8.123], [1.142, 0.468, 5.935], [9.107, 5.155, 15.475], [9.658, 3.0, 8.375], [3.903, 7.882, 10.809], [2.437, 2.69, 5.941], [2.402, 7.463, 14.243], [10.167, 6.987, 8.121], [7.554, 5.563, 10.896], [4.287, 4.089, 10.553], [5.098, 8.738, 13.156], [7.506, 3.908, 5.027], [1.333, 8.18, 10.361], [5.213, 0.15, 9.578], [3.308, 9.922, 7.245], [7.117, 5.952, 12.376], [5.055, 7.336, 6.082], [0.531, 9.454, 9.779], [9.054, 7.498, 9.19], [6.395, 5.788, 9.775], [2.82, 2.033, 10.494], [9.482, 8.98, 9.713], [3.27, 4.849, 11.587], [1.452, 8.335, 6.341], [1.031, 9.946, 8.341], [2.603, 7.258, 10.032], [3.258, 10.176, 12.099], [5.306, 8.948, 5.859], [10.272, 3.397, 11.731], [3.999, 5.738, 12.747], [5.923, 6.235, 5.217], [10.247, 4.506, 8.527], [1.723, 9.815, 6.919], [6.281, 4.722, 5.788], [6.855, 5.044, 7.277], [4.933, 3.802, 5.86], [8.547, 2.899, 7.196], [9.44, 5.187, 6.123], [0.447, 2.175, 7.789], [0.943, 2.064, 6.22], [4.836, 10.209, 6.817], [0.828, 3.792, 12.904], [2.599, 0.471, 10.785], [9.768, 3.061, 18.457], [8.432, 7.107, 16.614], [0.744, 6.784, 23.608], [0.738, 9.226, 23.669], [9.493, 2.838, 23.246], [2.489, 6.833, 21.649], [4.239, 6.783, 23.606], [2.49, 1.586, 21.665], [2.489, 8.079, 23.238], [0.699, 4.454, 18.246], [7.325, 6.989, 14.915], [9.49, 9.558, 21.856], [1.646, 6.136, 17.523], [5.992, 2.838, 23.247], [4.342, 0.388, 19.958], [5.96, 1.924, 19.586], [5.757, 8.528, 19.013], [2.559, 6.828, 19.249], [5.987, 6.837, 21.648], [4.332, 2.965, 19.946], [0.742, 5.421, 22.131], [2.49, 4.304, 21.85], [7.741, 9.226, 23.671], [0.741, 3.983, 23.666], [7.721, 2.866, 19.714], [9.49, 8.082, 23.239], [7.646, 0.394, 20.031], [0.822, 0.657, 19.952], [8.403, 7.972, 18.432], [4.251, 6.453, 17.89], [2.964, 8.715, 18.78], [7.875, 4.169, 18.214], [4.24, 10.672, 22.147], [9.753, 10.401, 17.988], [9.493, 6.834, 21.652], [9.519, 6.93, 19.577], [7.742, 10.674, 22.149], [5.992, 4.308, 21.852], [7.742, 1.541, 23.624], [2.491, 2.836, 23.247], [0.74, 10.673, 22.148], [9.494, 4.304, 21.848], [7.744, 5.42, 22.128], [0.744, 1.539, 23.624], [4.238, 9.224, 23.667], [9.289, 1.306, 19.462], [4.242, 1.538, 23.623], [6.419, 1.365, 14.281], [4.185, 5.871, 20.12], [0.298, 1.419, 16.293], [10.191, 7.631, 15.811], [5.992, 9.562, 21.86], [7.744, 3.983, 23.662], [5.991, 1.59, 21.665], [5.99, 8.08, 23.238], [0.55, 5.264, 13.557], [4.579, 9.77, 18.115], [2.746, 0.696, 17.872], [4.24, 5.42, 22.13], [2.489, 9.559, 21.856], [7.704, 5.656, 19.945], [9.491, 1.585, 21.666], [0.817, 5.536, 19.978], [7.739, 6.786, 23.602], [0.703, 2.687, 14.054], [2.824, 1.82, 19.652], [2.117, 3.124, 18.327], [2.982, 5.231, 15.226], [4.24, 3.981, 23.663], [9.709, 2.912, 15.46], [1.16, 9.764, 18.396], [5.885, 6.648, 19.307], [0.813, 4.025, 16.226], [4.081, 3.069, 16.317], [5.921, 3.626, 17.93], [7.936, 2.776, 16.602], [6.053, 8.586, 14.916], [5.76, 0.96, 17.728], [5.971, 2.26, 16.139], [4.899, 6.769, 15.052], [7.891, 9.156, 15.861], [2.258, 9.573, 14.608], [9.839, 9.992, 15.747], [8.183, 1.558, 12.016], [0.65, 8.085, 19.397], [2.234, 2.148, 16.248], [6.767, 5.937, 17.434], [0.886, 6.014, 15.392], [0.467, 9.815, 14.063], [7.5, 5.15, 14.161], [6.065, 4.23, 15.159], [4.71, 9.294, 16.146], [2.982, 0.869, 14.991], [1.377, 9.428, 16.428], [4.768, 5.083, 16.571], [9.446, 5.647, 17.959]]}, "run_times": ["melt and quench of 2 cells with the learned potential PET-MAD, 64 runs (168 atoms): 2,068 to 5,684 s each on 4 vCPUs (AMD EPYC, Intel Xeon).", "r²SCAN relaxation, 127 runs (168 atoms): 86 to 1,013 s each on 16 vCPUs (AMD EPYC, Intel Xeon).", "HSE06 single point, 4 runs (168 atoms): 453 to 601 s each on 16 vCPUs (AMD EPYC)."]}